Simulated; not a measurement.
{"formula": "C14H12Cl2N2", "space_group": "P2_1/c", "property": "effective masses", "method": {"name": "r²SCAN+rVV10 without spin–orbit coupling or phonons, as the bare bands' conductivity masses, averaged over each edge's carriers at 300 K", "program": "The DFT code and BoltzTraP2 26.3.1"}, "notes": ["A carrier's mass is the harmonic mean over directions.", "The distance to the next band is the least at one k-point, among the states within 0.1 eV of the edge.", "A density-of-states mass gives the effective density of states at 300 K, and can lie under the conductivity mass where a band isn't parabolic.", "Values are capped at 50 mₑ. A heavier mass is only rough, and the interpolation's noise can make it far too light.", "Coordinates of k are in the reciprocal axes of the conventional cell.", "The remaining notes are on the crystal's structure and ground state.", "In a crystal of molecules, the gap in r²SCAN+rVV10 was typically 35 to 45% narrower than by G₀W₀ in our tests."], "structure": {"cell": {"a": 7.661, "b": 5.641, "c": 15.488, "beta": 116.29}, "sites": [["C", "4e", 0.115, 0.0836, 0.1765], ["C", "4e", 0.1388, 0.1805, 0.099], ["C", "4e", 0.1874, 0.197, 0.2645], ["C", "4e", 0.2452, 0.1081, 0.615], ["C", "4e", 0.2865, 0.0869, 0.7788], ["C", "4e", 0.3154, -0.0079, 0.7029], ["C", "4e", 0.3664, 0.5366, 0.3739], ["H", "4e", 0.0392, 0.5838, 0.6651], ["H", "4e", 0.1676, 0.1183, 0.3236], ["H", "4e", 0.351, 0.7286, 0.3646], ["H", "4e", 0.2948, 0.0225, 0.9173], ["H", "4e", 0.394, 0.6732, 0.2124], ["H", "4e", 0.5221, 0.4998, 0.4148], ["N", "4e", 0.065, 0.0769, 0.0077], ["Cl", "4e", 0.2896, 0.5155, 0.0243]], "relaxed_in": "r²SCAN+rVV10", "starting_structure": "a measured one from the Crystallography Open Database"}, "values": {"electron_mass_mₑ": 6.5, "electron_masses_by_direction_mₑ": {"along b": 3.2, "at 25° from [101]": 8.1, "at 16° from [10−1]": 46}, "electron_density_of_states_mass_mₑ": 9.1, "effective_density_of_conduction_states_at_300_K_per_cm3": 6.9e+20, "conduction_bottom_at": "near k = (0.03, 0.42, −0.03)", "distance_to_the_next_conduction_band_eV": 0.0, "hole_mass_mₑ": 24, "hole_masses_by_direction_mₑ": {"at 3° from c": 16, "along b": 19, "at 3° from the normal to the bc plane": "over 50"}, "hole_density_of_states_mass_mₑ": 15, "effective_density_of_valence_states_at_300_K_per_cm3": 1.4e+21, "valence_top_at": "near k = (0.5, 0.43, 0)", "distance_to_the_next_valence_band_eV": 0.0}, "ground_state": {"method": "r²SCAN+rVV10", "program": "dft", "energy_above_hull_meV_per_atom": 314, "magnetic_order": "none"}, "notes_on_the_results": {"notes": ["Holes, whose edge lies at a point near k = (0.5, 0.43, 0): 16.3 mₑ at 3° from c, 19.3 along b and 81 at 3° from the normal to the bc plane, with a harmonic mean of 23.9. Their density-of-states mass, with all bands and valleys, is 14.7 mₑ. At the edge's own wavevector, the next band lies 0.02 eV lower. Among the states within 0.1 eV of the edge, that vertical distance falls to zero.", "The remaining notes are on the crystal's structure and ground state.", "Its volume ends 8% smaller than in the measured structure from which it began. The calculation leaves out thermal and zero-point expansion."], "on_the_method": {"known_error": "We have no test on crystals of molecules or on bands as narrow as its electrons' and holes', whose masses depend strongly on the functional, and whose real carriers often hop as small polarons."}}, "run_times": {"this_property": ["r²SCAN+rVV10 single point with band energies, 6 runs (60 atoms, 18 k-points): from 9 s (bands at 1 k-point) to 86 s (bands at 320 k-points) on 16 vCPUs (Intel Xeon), summing to 4.2 min.", "BoltzTraP2, band interpolation and Boltzmann transport (60 atoms, 6 bands, 378 irreducible k-points): 4 s on 4 vCPUs (AMD EPYC).", "Together these used 68 vCPU-minutes."]}}